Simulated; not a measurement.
{"formula": "Tm2V2O7", "space_group": "Fd-3m", "property": "surface energy and band edges", "of": {"face": "(1 1 1)", "terminations": ["3 O, with TmV3 at 0.47 Å beneath it as cut", "3 O, with O at 0.24 Å beneath it as cut"]}, "method": {"name": "r²SCAN+U (U = 1 eV on V) on a slab", "program": "our DFT code"}, "notes": ["The cut breaks 9.4 Tm–O (2.14 to 2.41 Å) and 7.1 V–O (1.93 Å) bonds per nm², for the two new faces together.", "The slab's two sides differ, so its energy and stress are their means, and any pair of numbers is in the order of the terminations.", "With a U, the d or f electrons at a face may have several states, and no other was sought.", "The slab is bare and stoichiometric. A learned potential (PET-OMat) chose its cut.", "The remaining notes are on the crystal's structure and ground state.", "Tm is calculated as trivalent, with its 4f electrons held in the core, so their moment and levels are left out. Its PAW file is pslibrary's, regenerated with an added f projector that was set by agreement with VASP.", "Tm's empty 4f level may really lie below the conduction band, and narrow the gap.", "r²SCAN+U can choose the wrong magnetic order, or give one to a crystal that really has none.", "A U can give moments to a compound with one d electron that really has none, as it does the metal SrVO₃, and VO₂, whose ions really pair."], "caution": "Some of these results are doubtful; see the notes after them.", "values": {"mean_surface_energy_J_per_m2": null, "ionisation_energy_eV": null, "electron_affinity_eV": null}, "structure": {"origin_choice": 2, "cell": {"a": 9.903}, "sites": [["Tm", "16c", 0, 0, 0], ["V", "16d", 0.5, 0.5, 0.5], ["O", "8a", 0.125, 0.125, 0.125], ["O", "48f", 0.4176, 0.125, 0.125]], "relaxed_in": "r²SCAN+U (U = 1 eV on V)", "starting_structure": "a calculated one from the Materials Project", "slab": {"atoms": 132, "thickness_A": 17.2, "surface_cell": {"a": 7.0, "b": 12.13, "gamma": 90.0}}}, "ground_state": {"method": "r²SCAN+U", "program": "our DFT code", "energy_above_hull_meV_per_atom": 33, "magnetic_order_without_4f_moments": "ferromagnetic"}, "notes_on_the_results": {"notes": ["Those differ slightly, which adds to the error of any difference between the runs, and can by itself fail a check.", "As cut, the slab seems to have an electric field inside, from a polar cut or from charge that passes between its sides, and it wasn't relaxed. Another termination of this face needn't have one. Such a field tilts a slab's levels, and makes its energy depend on its thickness. So its figures are unreliable, and none is given as a value.", "The remaining notes are on the crystal's structure and ground state.", "Learned potentials relaxed some other structures of this formula and put them higher, and DFT didn't calculate them, so one may still be lower."], "on_the_method": {"known_error": "None applies, since it gives no value."}}, "run_times": {"this_property": ["The learned potential PET-OMat, first guess at the structure, which DFT may not use (22 atoms): 6 s on 4 vCPUs (AMD EPYC).", "The learned potential PET-OMat, screening and relaxations of candidate slabs, 6 runs: from 10 s (at most 96 atoms) to 14 min (at most 200 atoms, 4 faces) on 16 vCPUs, summing to 25 min.", "Our DFT code, r²SCAN+U single point, 12 runs (spin-polarised): from 71 s (44 atoms, 72 k-points) to 22 min (176 atoms, 8 k-points, cell with vacuum) on 16 vCPUs, summing to 1.9 h.", "Our DFT code, r²SCAN+U single point, 3 runs (spin-polarised, cell with vacuum): from 34 min (132 atoms, 40 k-points) to 92 min (176 atoms, 32 k-points) on 32 vCPUs, summing to 2.8 h.", "Our DFT code, r²SCAN+U single point, 3 runs (22 atoms, spin-polarised): from 48 s (120 k-points) to 84 s (144 k-points) on 4 vCPUs, summing to 3.1 min.", "Our DFT code, r²SCAN+U single point, with its SCF unconverged, 2 runs (110 atoms, spin-polarised, cell with vacuum): 29 min (12 k-points) and 89 min (48 k-points) on 32 vCPUs (AMD EPYC).", "Our DFT code, r²SCAN+U single point, out of memory (110 atoms, 12 k-points, spin-polarised, cell with vacuum): 10 s on 16 vCPUs (AMD EPYC).", "Our DFT code, r²SCAN+U single point, out of memory, 2 runs (spin-polarised, cell with vacuum): 37 s (110 atoms, 48 k-points) and 2.0 min (176 atoms, 32 k-points) on 32 vCPUs (Intel Xeon).", "Our DFT code, r²SCAN+U single point, 2 runs (110 atoms, spin-polarised, cell with vacuum): 23 min (12 k-points) and 1.7 h (48 k-points) on 32 vCPUs (Intel Xeon).", "Our DFT code, r²SCAN+U relaxation in a fixed cell, 7 runs (spin-polarised): from 64 s (22 atoms, 120 k-points, 6 steps) to 29 min (110 atoms, 24 k-points, cell with vacuum, 6 steps) on 16 vCPUs, summing to 1.7 h.", "Our DFT code, r²SCAN+U single point with band energies, 2 runs (22 atoms, bands at 1 k-point, spin-polarised): 10 s (3×3×3 k-mesh) and 14 s (4×4×4 k-mesh) on 4 vCPUs (AMD EPYC).", "Our DFT code, HSE06 single point with band energies (22 atoms, 3×3×3 k-mesh, bands at 2 k-points, spin-polarised): 95 s on 16 vCPUs (AMD EPYC).", "Together these used 287 vCPU-hours.", "These runs were for 5 cuts of its faces together."]}}